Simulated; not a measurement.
{"formula": "BaCrSe2", "space_group": "P4/nmm", "property": "electric field gradients and quadrupole couplings", "method": {"name": "r²SCAN+rVV10", "program": "dft", "known_error": "These runs use the DFT code's usual PAW data, as the ground state did."}, "notes": ["The gradients are for atoms at rest. Vzz is the tensor's principal value of largest size. A coupling is the size of eQVzz/h, for the isotope's tabulated quadrupole moment Q (Stone, IAEA, INDC(NDS)-0833, 2021). A site's number counts its element's sites in the structure's order.", "The gradients are those of the magnetic state, whose order, uneven filling of the orbitals or slight distortion can give a site a gradient or an asymmetry that the structure's symmetry forbids. Where it makes a site's atoms differ, the largest is given. An NQR line leaves out the hyperfine field of that order, which would split it.", "The remaining notes are on the crystal's structure and ground state.", "r²SCAN+rVV10 can give a metal moments that are too large, or that the real one lacks, and can choose the wrong order.", "r²SCAN puts the magnetic metals Cr, Fe and Co too low in energy beside many of their compounds, so this crystal's energy above the hull may be too high."], "caution": "Some of these results are doubtful; see the notes after them.", "structure": {"origin_choice": 2, "cell": {"a": 4.8, "c": 9.439}, "sites": [["Ba", "2c", 0.25, 0.25, 0.3066], ["Cr", "2c", 0.25, 0.25, 0.912], ["Se", "2a", 0.75, 0.25, 0], ["Se", "2c", 0.25, 0.25, 0.6458]], "relaxed_in": "r²SCAN+rVV10", "starting_structure": "a calculated one from the Open Quantum Materials Database"}, "values": {"sites": {"Ba": {"Vzz_1e21_V_per_m2": 1.87, "asymmetry": 0.0, "Vzz_axis": "along c (towards a neighbouring Se)", "isotope": "137Ba", "quadrupole_coupling_size_MHz": 10.7, "highest_NQR_line_MHz": 5.34}, "Cr": {"Vzz_1e21_V_per_m2": -3.25, "asymmetry": 0.0, "isotope": "53Cr", "quadrupole_coupling_size_MHz": 11.8, "highest_NQR_line_MHz": 5.9}, "Se1": {"Vzz_1e21_V_per_m2": 1.69, "asymmetry": 0.0}, "Se2": {"Vzz_1e21_V_per_m2": 3.56, "asymmetry": 0.0}}}, "ground_state": {"method": "r²SCAN+rVV10", "program": "dft", "energy_above_hull_meV_per_atom": 35, "magnetic_order": "antiferromagnetic", "kind_of_order_is_decided_in_this_method": false}, "notes_on_the_results": {"notes": ["At Cr, Se1 and Se2, a coarser mesh of k-points may change the gradient by up to a quarter, or by 0.04 × 10²¹ V/m² where it is small.", "The remaining notes are on the crystal's structure and ground state.", "The ground state's bands, in r²SCAN+rVV10, touch or overlap only slightly, and that functional can close a real gap."]}, "run_times": {"this_property": ["r²SCAN+rVV10 single point with electric field gradients (16 atoms, 484 k-points, spin-polarised): 57 s on 16 vCPUs (Intel Xeon).", "r²SCAN+rVV10 single point with electric field gradients on a coarser k-mesh as a check (16 atoms, 256 k-points, spin-polarised): 96 s on 4 vCPUs (Intel Xeon).", "Together these used 22 vCPU-minutes."]}}